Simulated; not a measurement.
{"film": "NbSi2", "face": "NbSi₂(10-12)", "precursor": "NbBr5", "co_reactants": ["SiH3Cl"], "about": "A calculated cycle of thermal atomic layer deposition (ALD), in growth on one face of the film itself, so it says nothing of nucleation on another material. Its values are calculated, and use a measurement only where they say so. The precursor and the process may never have been tried, and volatility wasn't calculated. * marks an adsorbed species, (g) a gas and (s) a solid. Formulas show which atoms are joined, and no multiple bonds.", "caveat": "In rev-vdW-DF2's tests of this slab with Cl, CO and an adatom, a finer k-mesh than the energies' moved an energy of adsorption by up to 0.006 eV (0.5%), a wider cell (where the site was the same) by 0.01 eV (1.0%), and more held layers by 0.03 eV (2.5%), where the percentages are of those energies' mean size.", "series": ["Thermal ALD on NbSi₂(10-12) with SiH3Cl, in which the metal's precursor changes", "Thermal ALD on NbSi₂(10-12) from NbBr5, in which the co-reactant changes", "Thermal ALD from NbBr5 and SiH3Cl, in which the film or its face changes"], "conditions": "NbBr5 at 10 Pa for 2 s, then SiH3Cl at 100 Pa for 10 s, each followed by 5 s in vacuum.", "method": {"slab": "The slab was cut from the crystal at rev-vdW-DF2's lattice (a = 4.810, c = 6.607 Å), and is 7.6 Å thick, with its lowest 52% of atoms held and Si outermost. In rev-vdW-DF2 it had the lowest surface energy, by only 1 to 3%, of 24 endings of 6 low-index faces that aren't polar, each in its smallest cell, at chemical potentials midway between those of the film's equilibria with its two neighbouring solids.", "dft": "Plane-wave PAW DFT in our DFT code. Each adsorbed fragment and each step was calculated alone on a slab about 11 to 14 Å wide. Learned potentials proposed poses and paths, and rev-vdW-DF2 gave the structures and the adsorbates' harmonic vibrations. r²SCAN+rVV10, optB88-vdW and RPBE are single points on those. optB88-vdW is close kin to rev-vdW-DF2, so their agreement shows little. RPBE has no dispersion, and can leave a molecule unbound on those structures, which acts as a false barrier to its landing, so its kinetics means little for bulky precursors.", "network": "The steps were listed by rule: the loss of each ligand, the scissions of small fragments, chosen transfers of H and of ligands, and the ways to volatile products. A step outside that list may be faster. A metal complex or silane that any of our cycles doses is taken only in the pose in which it lands, even where a step makes it on the face. Some have a form that is lower by 0.2 to about 2 eV, so such a step can be far too slow.", "rates": "Harmonic transition-state theory, on the adsorbates' own modes less a saddle's lowest, with those under 50 cm⁻¹ raised to that, and ideal gases with their full entropy. There's no tunnelling, and equivalent paths count once. Diffusion and a molecule's landing in its adsorbed state are assumed to have no barrier. An atom joins or leaves a solid, with no barrier, as a bare adatom. On a flat face a lone one usually lies well above the solid, so the last ligand may leave more easily at a real step or island. A metal atom can also do so with one of the face's O, as at a kink, and in a further run with one halogen. Either can give etching, which may or may not be real. Where DFT's layers of a compound film's own elements, or of Al or Zn, gather into islands, atoms also pass straight between those and the solids, which can speed etching as well as growth, though a step's values are a lone adatom's. Other atoms first have to leave theirs.", "simulation": "Our own mean-field rate equations, with 15 sites a nm² and nothing fitted to measurements, ran from the clean face for up to 100 cycles. Residues can go on building up for thousands, so even a growth that isn't marked as still changing may later fall, or stop. By-products never return, one with a metal, Si or B but no C or H leaves no faster than its vapour pressure in that functional allows (where it isn't also a reactant, and the calculated solids and 100 Pa of O2 can make it up; RPBE's is often many powers of ten above the others', and can give false etching), and the face keeps its structure. In a cycle, residues stay on top and block the face, and a solid that their chemical potentials favour is only noted. The precursor was also run by itself, on the steps that all its cycles on this face share, and once more with its metal's carbides, nitrides, oxides and phosphides free to grow and one atomic layer of the film within reach. Any carbon of its own can also become graphite, with no barrier, in a third such run, and in no other. In those three its own O, and its N except on a nitride, are crowded as its other fragments are. No other solid has a surface of its own, so the model can miss the growth of an oxide that ends a real window. The cycles ended sooner only where they repeated exactly, or were very slow to integrate. Any others are marked as still changing if their deposit varied by over 5% plus 0.005 atoms a nm² in the last 30, unless they swing. A swing's mean can depend on the time steps. The metal and each calculated compound of the film's two elements can grow, with no barrier to nucleation or to mixing, though a bare metal atom reaches a compound only through its pure solid, and one atomic layer of the earlier film can react in each cycle, or in the whole of a reactant's run by itself. Many windows rest on that depth. Si or B that nothing takes up stays adsorbed, so its dose limits itself by assumption. Bare foreign adatoms that are under 1e-20 a site name no solid, unless the face also holds islands of them, or bare carbon chains.", "crowding": "A fragment's binding weakens as in DFT's layers of it, or of one with the same two or more atoms other than H, and steeply beyond the densest, which a small cell can make too sharp for a large ligand. Any other, and NH3, is raised by the layer's spreading pressure times its van der Waals footprint, and if it's volatile by at most its binding. Any attraction in DFT's layers is left out, unless single atoms gather into islands. A gas with a calculated vapour pressure counts as volatile above 1e-4 Pa, a sharp switch that can itself start or stop the growth. Only this cycle's own layers lend their curves, so another cycle on this face may crowd the same fragment differently. A molecule that may lie on top of the layer takes almost no room, so one that evaporates slowly can pile up past a layer. A metal complex's saddle is raised as its reactants are, and any other by the mean of its two sides. There are no hydrogen bonds between unlike species, so NH3 and H2O are hindered too much. In 5678 of our rev-vdW-DF2 calculations of a fragment or a saddle in a layer of another, made after this rule was chosen, the mean rise was 0.52 eV, and 0.80 eV by this rule, whose mean error was 0.50 eV (77% of the rises' mean size). 40% of those layers were of O, CO, Cl or F, and 75% on pure metals. A full layer can jam, since a step's products need their whole size in it, which can give a false lack of growth. Growth can be very sensitive to those sizes: making one residue 7% smaller cut one cycle's a hundredfold, and giving fragments that differ only in H their own sizes, in place of one, moved some onsets by over 200 K, in several functionals alike. The model also assumes that H crowds only H, that bare metal atoms crowd only each other, that a co-reactant's own O, N, halogen, Si, B, Al or Zn species crowd only each other (but for O beside a halide or oxide precursor), and that all the rest crowd each other. In DFT's layers those groups do crowd each other. The assumption stands in for a real layer's defects and for reactions on top of it, so the groups' amounts can add up to more than a real face holds. One further run has a single group."}, "checks_against_measurements": ["This model missed our pass mark against published processes (70% of each outcome right, and temperatures within 50 K, better than guessing their median and 75% in order). So did an earlier version, whose cases guided its changes. It ran at its own doses, on flat faces, and is fitted to no case, but wasn't built blind to any. Growth counted, self-limited or not, at any temperature that the paper tried, unless one foreign solid stayed favoured. The figures are rev-vdW-DF2's. Its new cases are too few for a pass. Of 6 processes that grew the metal, it grew it in 3, but all of those are just old cases with one more dose. In 6 that grew an oxide or a nitride, it grew no metal, but nothing else either. For 7 precursors, its temperatures of decomposition were a mean 219 K from the published ones (42% of the absolute temperature; +162 K with its sign), or 120 K (23%; +40 K) if their carbon can become graphite, against 85 K for guessing their median. Many of the published ones are only upper bounds, and one is disputed. On the old cases, which are no test of the changes, it grew the metal in 19 of the 24 that did (RPBE in 4, and rev-vdW-DF2 in 2 if every adsorbate crowds every other), and wrongly in 3 of the 11 that didn't. It was off by 78 K (16%; +58 K) in 18 lowest reported temperatures of growth, against 47 K for guessing, and by 267 K (50%; +255 K) in 8 of decomposition, or 126 K (24%; +37 K) with graphite, against 86 K. Temperatures outside 50 to 650 °C count as those ends, and without graphite 9 of the 15 precursors didn't decompose below 650 °C. Most of the processes that grew the metal burn the ligands of Ru, Rh or Ir, and none confirms the model's growth from a chloride, or of a silicide or an aluminide.", "Against the tabulated enthalpies of 26 whole reactions of 12 precursors (halides, carbonyls and RuO₄), for each molecule of precursor, the mean absolute error was 1.57 eV (47% of the mean size) in rev-vdW-DF2, 1.59 (47%) in r²SCAN+rVV10, 1.94 (57%) in optB88-vdW and 1.76 (52%) in RPBE. Every one was too far uphill in every method, so the methods' spread doesn't show this error. VASP repeated three of them in all but RPBE, and was a further 0.05 to 0.36 eV uphill (2% to 13% of the error). In rev-vdW-DF2, 93 differences between them of over 0.3 eV (5.1 on average) were 15% off, and 95% had the right sign. So rev-vdW-DF2 missed our pass mark (0.5 eV and 15%). For 3 that burn two precursors' ligands, the mean absolute error was 5.53 eV (8.9% of the mean size) in rev-vdW-DF2, 4.46 (7.1%) in r²SCAN+rVV10, 5.67 (9.1%) in optB88-vdW and 4.88 (7.8%) in RPBE. So rev-vdW-DF2 missed our pass mark (the same).", "Against 15 barriers of small molecules on Ru, Rh, Ir and NiAl, derived from measurements (three are those of functionals that match molecular beams, one of them RPBE), the mean absolute error was 0.41 eV (46% of the mean size) in rev-vdW-DF2, 0.50 (55%) in r²SCAN+rVV10, 0.35 (39%) in optB88-vdW and 0.16 (18%) in RPBE. On average rev-vdW-DF2 put the 7 from the gas 0.56 eV (77%) too low, the 5 splittings on the surface 0.29 eV (31%) too low and the 3 recombinations 0.28 eV (22%) too high. In rev-vdW-DF2, 29 differences between them of over 0.2 eV (0.87 on average) were 58% off, and 86% had the right sign. So rev-vdW-DF2 missed our pass mark (0.2 eV and 25%, with differences under 50% off and 85% right in sign). RPBE met it. Trends between faces are barely tested. No measured case had a halogen, a precursor or a large ligand, or was on Mo or a silicide.", "Against 9 binding energies of H, O and small molecules on Ru, Rh and Ir, derived from measurements, the mean absolute error was 0.33 eV (29% of the mean size) in rev-vdW-DF2, 0.49 (43%) in r²SCAN+rVV10, 0.33 (29%) in optB88-vdW and 0.29 (25%) in RPBE. In rev-vdW-DF2, all of them were too strong. RPBE's error is mostly that of NH₃ and two alkanes, which it binds too weakly or not at all. In rev-vdW-DF2, 7 differences between them of over 0.2 eV (0.61 on average) were 25% off, and 100% had the right sign. So rev-vdW-DF2 missed our pass mark (0.2 eV and 25%, with differences under 50% off and 85% right in sign). Trends between faces are barely tested. No measured case had a halogen, a precursor or a large ligand, or was on Mo or a compound."], "this_network": {"fragments": 50, "steps": {"with a saddle": 59, "with no saddle on their lowest proposed path": 5, "with an estimated top": 4, "dropped, since a fragment of theirs falls apart by itself": 2}, "layers": 8}, "how_steps_are_given": "Each functional's list is the reaction energy and the barrier (electronic, in eV), and log10 of the rate constant per second at 200, 300 and 400 °C. All are for the bare face, and count from reactants that lie apart, so crowding changes them. A rate is the constant times each reactant's coverage, and a landing's is for one site at its dose's pressure. The bonds and the prefactor are rev-vdW-DF2's, and the prefactor goes with the electronic barrier at 300 °C. The lists of fastest steps rank only scissions, chosen transfers and desorption, and not additions or most other reverse steps, which may be faster.", "cycle": {"simulation": "rev-vdW-DF2's at 400 °C", "outcome": "etching; a dose converts or removes nearly all of the main solid within reach, so the amounts may depend on that assumed depth", "route": "A closed route for one unit of film, which doesn't run at any useful rate. It's pieced together from the commonest steps in any of that simulation's cycles, with a preference for taking up a co-reactant and for ordinary by-products.", "net": {"reaction": "NbBr5(g) + 13/2 SiH3Cl(g) → NbSi2(s) + 5/4 SiBr4(g) + 13/4 SiH2Cl2(g) + 13/2 H2(g)", "electronic energy, and free energy at 200, 300 and 400 °C with each gas at 1 bar, in eV": {"rev-vdW-DF2": [-2.38, -4.03, -4.33, -4.64], "r²SCAN+rVV10": [-2.33, -3.98, -4.29, -4.6], "optB88-vdW": [-1.71, -3.36, -3.66, -3.98], "RPBE": [-1.65, -3.31, -3.61, -3.92]}, "agreement": "The functionals agree on the sign at 300 °C, where they differ by up to 0.72 eV, or 18% of its mean size.", "by_other_methods": {"about": "Enthalpy at 298 K, partly from measurement. The gases and the solid's free atoms are in each method, in Gaussians, with rev-vdW-DF2's vibrations. The atoms condense by their elements' measured enthalpies of sublimation (CRC Handbook, 2000), and a compound forms from its elements in rev-vdW-DF2. It has no spin–orbit coupling, whose lowering of a heavy atom would put deposition further downhill. No rate or simulation uses it. Against the tabulated enthalpies of 12 reductions of gaseous halides and oxides by H₂, the mean absolute error was 0.46 eV (20% of the mean size) in ωB97M-V, 0.55 (23%) in ωB97M(2) and 0.35 (15%) in CCSD(T). So ωB97M-V missed our pass mark (0.5 eV and 15%). On the 26 reactions by which the slabs' methods were checked, the mean absolute error was 0.72 eV (21% of the mean size) in ωB97M-V, 0.85 (25%) in ωB97M(2) and 0.32 (9.4%) in CCSD(T). On the 3 that burn ligands, the mean absolute error was 1.68 eV (2.7% of the mean size) in ωB97M-V, 1.68 (2.7%) in ωB97M(2) and 0.32 (2.1%) in CCSD(T) (on the 1 that gave a value). No scored case had Rh or Ir.", "enthalpy_at_25_°C_eV": {"CCSD(T)": -3.47, "ωB97M-V": -3.77, "ωB97M(2)": -3.17}}}, "doses": [{"dose": "NbBr5", "sum": "NbBr5(g) + 13/4 Si* → NbSi2(s) + 5/4 SiBr4(g)", "steps": [{"step": "NbBr5(g) → NbBr5*", "rev-vdW-DF2": [-2.9, 0.0, 3.6, 3.5, 3.5], "r²SCAN+rVV10": [-2.97, 0.0, 3.6, 3.5, 3.5], "optB88-vdW": [-2.74, 0.0, 3.6, 3.5, 3.5], "RPBE": [-1.08, 0.0, 3.6, 3.5, 3.5]}, {"step": "NbBr5* → NbBr4* + Br*, with no saddle by assumption", "note": "Many starts of NbBr5* fell apart as they relaxed on the learned potential PET-MAD, so the simulation lets it split and rejoin with no saddle, beside any path that has one. DFT didn't test that.", "reaction_energy_eV": {"rev-vdW-DF2": -0.97, "r²SCAN+rVV10": -1.09, "optB88-vdW": -0.92, "RPBE": -1.0}}, {"step": "NbBr4* → NbBr3* + Br*", "rev-vdW-DF2": [-0.6, 0.13, 11.1, 11.3, 11.5], "r²SCAN+rVV10": [-0.83, 0.11, 11.3, 11.5, 11.7], "optB88-vdW": [-0.65, 0.14, 11.1, 11.3, 11.5], "RPBE": [-0.64, 0.12, 11.3, 11.5, 11.6], "bonds_at_the_saddle": "Nb–Br 3.33 Å", "log10_prefactor": 12.5}, {"step": "NbBr3* → NbBr2* + Br*", "rev-vdW-DF2": [-0.19, 0.36, 9.0, 9.7, 10.2], "r²SCAN+rVV10": [-0.04, 0.56, 6.9, 7.9, 8.6], "optB88-vdW": [-0.11, 0.38, 8.8, 9.5, 10.0], "RPBE": [0.16, 0.31, 9.6, 10.1, 10.5], "bonds_at_the_saddle": "Nb–Br 3.38 Å", "log10_prefactor": 12.8}, {"step": "NbBr2* → NbBr* + Br*", "rev-vdW-DF2": [-0.02, 0.38, 9.0, 9.7, 10.2], "r²SCAN+rVV10": [-0.15, 0.32, 9.6, 10.2, 10.6], "optB88-vdW": [-0.01, 0.38, 9.0, 9.7, 10.2], "RPBE": [-0.54, 0.0, 13.0, 13.1, 13.1], "bonds_at_the_saddle": "Nb–Br 3.42 Å", "log10_prefactor": 13.0}, {"step": "NbBr* → Nb* + Br*", "rev-vdW-DF2": [0.74, 1.02, 1.5, 3.4, 4.7], "r²SCAN+rVV10": [0.55, 1.09, 0.8, 2.8, 4.3], "optB88-vdW": [0.78, 1.05, 1.2, 3.2, 4.5], "RPBE": [0.98, 1.2, -0.4, 1.8, 3.4], "bonds_at_the_saddle": "Nb–Br 3.50 Å", "log10_prefactor": 12.4}, {"step": "Br* + Si* → SiBr*", "times": "5/4", "note": "Its lowest proposed path had no saddle. Any further barrier is the height of a pose on that path over the lowest one.", "rev-vdW-DF2": [0.17, 0.69, 5.5, 6.8, 7.7], "r²SCAN+rVV10": [0.18, 0.9, 3.3, 5.0, 6.1], "optB88-vdW": [0.22, 0.77, 4.7, 6.1, 7.1], "RPBE": [0.07, 0.81, 4.3, 5.8, 6.8], "log10_prefactor": 12.9}, {"step": "SiBr* + Br* → SiBr2*", "times": "5/4", "rev-vdW-DF2": [0.99, 1.05, 1.6, 3.5, 4.9], "r²SCAN+rVV10": [1.1, 1.19, 0.0, 2.3, 3.8], "optB88-vdW": [0.92, 0.99, 2.2, 4.1, 5.3], "RPBE": [0.93, 1.06, 1.5, 3.4, 4.8], "bonds_at_the_saddle": "Si–Br 2.57 Å", "log10_prefactor": 12.7}, {"step": "SiBr2* + Br* → SiBr3*", "times": "5/4", "note": "Its lowest proposed path had no saddle. Any further barrier is the height of a pose on that path over the lowest one.", "rev-vdW-DF2": [0.42, 0.51, 7.6, 8.6, 9.3], "r²SCAN+rVV10": [0.54, 0.65, 6.1, 7.4, 8.3], "optB88-vdW": [0.35, 0.47, 8.0, 9.0, 9.7], "RPBE": [0.36, 0.49, 7.8, 8.8, 9.5], "log10_prefactor": 13.1}, {"step": "SiBr3* + Br* → SiBr4*", "times": "5/4", "rev-vdW-DF2": [1.55, 1.82, -6.9, -3.5, -1.2], "r²SCAN+rVV10": [1.49, 1.86, -7.4, -3.9, -1.5], "optB88-vdW": [1.41, 1.73, -5.9, -2.7, -0.5], "RPBE": [0.97, 1.52, -3.7, -0.9, 1.1], "bonds_at_the_saddle": "Si–Br 2.38 Å", "log10_prefactor": 12.5}, {"step": "SiBr4* → SiBr4(g)", "times": "5/4", "rev-vdW-DF2": [0.51, 0.51, 11.8, 12.6, 13.0], "r²SCAN+rVV10": [0.51, 0.51, 11.8, 12.5, 13.0], "optB88-vdW": [0.63, 0.63, 10.5, 11.5, 12.1], "RPBE": [-0.27, 0.0, 13.0, 13.1, 13.1], "log10_prefactor": 17.0}, {"step": "Nb* → Nb(s)", "reaction_energy_eV": {"rev-vdW-DF2": -0.3, "r²SCAN+rVV10": 0.05, "optB88-vdW": -0.34, "RPBE": -0.16}}, {"step": "1/2 Nb(s) + Si* → 1/2 NbSi2(s)", "times": "2", "reaction_energy_eV": {"rev-vdW-DF2": -0.68, "r²SCAN+rVV10": -0.78, "optB88-vdW": -0.56, "RPBE": -0.66}}]}, {"dose": "SiH3Cl", "sum": "13/2 SiH3Cl(g) → 13/4 SiH2Cl2(g) + 13/2 H2(g) + 13/4 Si*", "steps": [{"step": "SiH3Cl(g) → SiH3Cl*", "times": "13/2", "rev-vdW-DF2": [-1.0, 0.0, 5.0, 5.0, 4.9], "r²SCAN+rVV10": [-1.03, 0.0, 5.0, 5.0, 4.9], "optB88-vdW": [-0.84, 0.0, 5.0, 5.0, 4.9], "RPBE": [-0.22, 0.0, 3.4, 3.1, 2.9]}, {"step": "SiH3Cl* → SiH2Cl* + H*", "times": "13/2", "rev-vdW-DF2": [-0.48, 0.02, 13.0, 13.1, 13.1], "r²SCAN+rVV10": [-0.57, 0.03, 13.0, 13.1, 13.1], "optB88-vdW": [-0.39, 0.03, 13.0, 13.1, 13.1], "RPBE": [-0.44, 0.02, 13.0, 13.1, 13.1], "bonds_at_the_saddle": "Si–H 1.93 Å", "log10_prefactor": 13.2}, {"step": "SiH2Cl* → SiHCl* + H*", "times": "13/2", "rev-vdW-DF2": [-0.38, 0.13, 12.3, 12.5, 12.7], "r²SCAN+rVV10": [-0.41, 0.16, 12.1, 12.3, 12.5], "optB88-vdW": [-0.38, 0.16, 12.1, 12.3, 12.5], "RPBE": [-0.46, 0.05, 13.0, 13.1, 13.1], "bonds_at_the_saddle": "Si–H 2.02 Å", "log10_prefactor": 13.7}, {"step": "SiHCl* → SiCl* + H*", "times": "13/4", "rev-vdW-DF2": [-0.41, 0.05, 12.8, 12.9, 12.9], "r²SCAN+rVV10": [-0.5, 0.04, 12.9, 13.0, 13.0], "optB88-vdW": [-0.42, 0.06, 12.8, 12.8, 12.9], "RPBE": [-0.32, 0.14, 11.9, 12.1, 12.3], "bonds_at_the_saddle": "Si–H 1.94 Å", "log10_prefactor": 13.3}, {"step": "SiCl* → Cl* + Si*", "times": "13/4", "rev-vdW-DF2": [-0.1, 0.69, 5.3, 6.6, 7.5], "r²SCAN+rVV10": [-0.1, 0.89, 3.1, 4.8, 5.9], "optB88-vdW": [-0.16, 0.71, 5.1, 6.4, 7.3], "RPBE": [0.0, 0.83, 3.8, 5.3, 6.4], "bonds_at_the_saddle": "Si–Cl 2.62 Å", "log10_prefactor": 12.6}, {"step": "SiHCl* + Cl* → SiHCl2*", "times": "13/4", "rev-vdW-DF2": [0.68, 0.77, 4.2, 5.6, 6.7], "r²SCAN+rVV10": [0.69, 0.85, 3.3, 4.9, 6.0], "optB88-vdW": [0.52, 0.73, 4.5, 5.9, 6.9], "RPBE": [0.63, 0.86, 3.2, 4.8, 6.0], "bonds_at_the_saddle": "Si–Cl 2.40 Å", "log10_prefactor": 12.4}, {"step": "SiHCl2* + H* → SiH2Cl2*", "times": "13/4", "rev-vdW-DF2": [0.41, 0.43, 8.6, 9.4, 10.0], "r²SCAN+rVV10": [0.52, 0.55, 7.4, 8.4, 9.2], "optB88-vdW": [0.5, 0.53, 7.6, 8.6, 9.3], "RPBE": [0.42, 0.46, 8.4, 9.3, 9.9], "bonds_at_the_saddle": "Si–H 1.95 Å", "log10_prefactor": 13.2}, {"step": "SiH2Cl2* → SiH2Cl2(g)", "times": "13/4", "rev-vdW-DF2": [0.94, 0.94, 7.1, 8.7, 9.9], "r²SCAN+rVV10": [0.94, 0.94, 7.1, 8.8, 9.9], "optB88-vdW": [0.79, 0.79, 8.7, 10.1, 11.0], "RPBE": [0.02, 0.02, 13.0, 13.1, 13.1], "log10_prefactor": 17.0}, {"step": "2 H* → H2*", "times": "13/2", "note": "Its top is the highest of several saddles.", "rev-vdW-DF2": [0.68, 1.35, -0.7, 1.9, 3.7], "r²SCAN+rVV10": [0.78, 1.51, -2.5, 0.4, 2.5], "optB88-vdW": [0.68, 1.31, -0.3, 2.2, 4.0], "RPBE": [0.61, 1.27, 0.1, 2.6, 4.3], "bonds_at_the_saddle": "H–H 0.77 Å", "log10_prefactor": 13.7}, {"step": "H2* → H2(g)", "times": "13/2", "rev-vdW-DF2": [0.23, 0.23, 13.0, 13.1, 13.1], "r²SCAN+rVV10": [0.3, 0.3, 12.4, 12.8, 13.1], "optB88-vdW": [0.16, 0.16, 13.0, 13.1, 13.1], "RPBE": [0.02, 0.02, 13.0, 13.1, 13.1], "log10_prefactor": 15.1}]}]}, "competing_reactions": {"fastest_steps_of_each_reactant_and_ligand": {"NbBr5*": [{"step": "NbBr5* → NbBr4* + Br*, with no saddle by assumption", "values": "as above"}, {"step": "NbBr5* → NbBr4* + Br*", "rev-vdW-DF2": [-0.97, 0.13, 11.3, 11.5, 11.7], "r²SCAN+rVV10": [-1.09, 0.11, 11.5, 11.7, 11.9], "optB88-vdW": [-0.92, 0.13, 11.3, 11.6, 11.7], "RPBE": [-1.0, 0.12, 11.5, 11.7, 11.8], "bonds_at_the_saddle": "Nb–Br 3.16 Å", "log10_prefactor": 12.7}, {"step": "NbBr5* + Si* → NbBr4* + SiBr*", "note": "In DFT further bonds parted beyond its top.", "rev-vdW-DF2": [-0.81, 0.44, 8.2, 9.0, 9.6], "r²SCAN+rVV10": [-0.91, 0.48, 7.8, 8.7, 9.3], "optB88-vdW": [-0.7, 0.51, 7.4, 8.3, 9.0], "RPBE": [-0.93, 0.52, 7.4, 8.3, 9.0], "bonds_at_the_saddle": "Nb–Br 3.48 Å, Br–Si 3.39 Å", "log10_prefactor": 12.9}, {"step": "NbBr5* → NbBr5(g)", "rev-vdW-DF2": [2.9, 2.9, -11.9, -6.7, -3.1], "r²SCAN+rVV10": [2.97, 2.97, -12.7, -7.4, -3.7], "optB88-vdW": [2.74, 2.74, -10.2, -5.3, -1.9], "RPBE": [1.08, 1.08, 7.4, 9.2, 10.5], "log10_prefactor": 18.7}], "SiH3Cl*": [{"step": "SiH3Cl* → SiH2Cl* + H*", "values": "as above"}, {"step": "SiH3Cl* → SiH3* + Cl*", "rev-vdW-DF2": [-0.61, 0.22, 10.1, 10.5, 10.8], "r²SCAN+rVV10": [-0.7, 0.23, 10.0, 10.4, 10.7], "optB88-vdW": [-0.69, 0.28, 9.5, 10.0, 10.4], "RPBE": [-0.53, 0.24, 10.0, 10.4, 10.7], "bonds_at_the_saddle": "Si–Cl 2.53 Å", "log10_prefactor": 12.5}, {"step": "SiH3Cl* → SiH3Cl(g)", "rev-vdW-DF2": [1.0, 1.0, 6.2, 8.0, 9.2], "r²SCAN+rVV10": [1.03, 1.03, 5.9, 7.7, 9.0], "optB88-vdW": [0.84, 0.84, 7.9, 9.4, 10.4], "RPBE": [0.22, 0.22, 13.0, 13.1, 13.1], "log10_prefactor": 16.8}]}, "the_precursor_alone": {"about": "One dose and purge of the precursor on the clean face at 400 °C, in rev-vdW-DF2's simulation.", "gases_given_off_less_taken_up_per_nm2": {"NbBr4(g)": 230, "NbBr5(g)": -230, "Br2(g)": 87, "SiBr2(g)": 6.0, "SiBr4(g)": 4.0, "Br(g)": 0.072}, "left_on_each_nm2": {"Br*": 6.5}, "doubt": "For its gases to leave at 400 °C, the model's crowding has to weaken their binding: Br2's by at least 1.8 eV. On a real face they may stay, or react in another way.", "one_of_its_routes": "NbBr5(g) → NbBr4(g) + 1/2 Br2(g)", "steps": [{"step": "NbBr5(g) → NbBr5*", "values": "as above"}, {"step": "NbBr5* → NbBr4* + Br*, with no saddle by assumption", "values": "as above"}, {"step": "NbBr4* → NbBr4(g)", "rev-vdW-DF2": [3.36, 3.36, -16.3, -10.3, -6.1], "r²SCAN+rVV10": [3.32, 3.32, -15.8, -9.9, -5.7], "optB88-vdW": [3.16, 3.16, -14.2, -8.5, -4.6], "RPBE": [1.64, 1.64, 2.0, 4.8, 6.8], "log10_prefactor": 19.3}, {"step": "2 Br* → Br2(g)", "times": "1/2", "note": "No minimum was found for Br2*, whose pieces stand for it.", "rev-vdW-DF2": [4.04, 4.04, -26.6, -19.3, -14.2], "r²SCAN+rVV10": [4.4, 4.4, -30.5, -22.5, -16.9], "optB88-vdW": [4.01, 4.01, -26.3, -19.0, -13.9], "RPBE": [3.23, 3.23, -18.0, -12.2, -8.1], "log10_prefactor": 16.2}]}, "by_thermodynamics": {"about": "Each reactant's most favourable overall reaction by itself or with the film, whatever its rate, among the calculated solids and this network's gases, by rev-vdW-DF2's free energy at 300 °C.", "NbBr5": {"reaction": "1.321 NbSi2(s) + NbBr5(g) → 0.4643 Nb5Si3(s) + 5/4 SiBr4(g)", "electronic energy, and free energy at 200, 300 and 400 °C with each gas at 1 bar, in eV": {"rev-vdW-DF2": [-0.17, -0.28, -0.3, -0.32], "r²SCAN+rVV10": [-0.36, -0.48, -0.5, -0.52], "optB88-vdW": [-0.18, -0.3, -0.32, -0.34], "RPBE": [-0.28, -0.39, -0.41, -0.43]}, "agreement": "The functionals agree on the sign at 300 °C, where they differ by up to 0.20 eV, or 52% of its mean size."}, "SiH3Cl": {"reaction": "SiH3Cl(g) → 3/4 Si(s) + 1/4 SiCl4(g) + 3/2 H2(g)", "electronic energy, and free energy at 200, 300 and 400 °C with each gas at 1 bar, in eV": {"rev-vdW-DF2": [-0.21, -0.53, -0.59, -0.65], "r²SCAN+rVV10": [-0.18, -0.5, -0.56, -0.62], "optB88-vdW": [-0.17, -0.5, -0.56, -0.62], "RPBE": [-0.01, -0.33, -0.39, -0.45]}, "agreement": "The functionals agree on the sign at 300 °C, where they differ by up to 0.20 eV, or 38% of its mean size."}}, "decomposition_in_the_gas": {"method": "Single points in Gaussian bases in our DFT code, on PBE0-D3(BJ) structures, for the single steps that a search with the learned potential OrbMol-v2 found likeliest. Saddles have transition-state theory's rates, and bonds that break without one a ceiling, from rejoining at every collision. The rates are for 10 Pa of the vapour in 100 Pa of N2, and are forward ones alone, so less is lost where the products rejoin. Surfaces, chains and routes of several steps aren't counted, and can be far faster. Against 5 measured rates of silanes' and aluminium alkyls' eliminations at high pressure, the rates were off by a mean factor of 18.1 in ωB97M-V, 19.8 in PBE0-D3(BJ) and 86.0 in r²SCAN-D4. As free-energy barriers, in ωB97M-V, 8 differences between them of over 0.2 eV (0.68 on average) were 29% off, and 100% had the right sign. So ωB97M-V missed our pass mark (tenfold, with differences under 50% off and 85% right in sign). No transition metal's rate was checked, nor the slowing at low pressure. These rates aren't in the simulation.", "NbBr5": {"fastest_at_400_°C": "NbBr5 → NbBr4 + Br", "doubts": ["Some of these results are doubtful; see the notes after them."], "log10 of a ceiling on the calculated channels' forward rate per second at 200, 300 and 400 °C": {"ωB97M-V": [-3.3, -0.5, 1.4], "PBE0-D3(BJ)": [-6.2, -2.6, -0.3], "r²SCAN-D4": [-8.3, -4.1, -1.5], "ωB97M(2)": [-6.5, -2.8, -0.4], "CCSD(T)": [-5.9, -2.4, -0.1]}, "notes_on_the_results": {"doubts": ["ωB97M-V's energy of NbBr5 → NbBr4 + Br is 27 kJ/mol below CCSD(T)'s 224 (both electronic), so the main value is unsure."]}}, "SiH3Cl": {"fastest_at_400_°C": "SiH3Cl → SiHCl + H2", "log10 of the calculated channels' forward rate per second at 200, 300 and 400 °C": {"ωB97M-V": [-16.1, -11.2, -7.7], "PBE0-D3(BJ)": [-14.9, -10.2, -6.9], "r²SCAN-D4": [-14.4, -9.8, -6.6], "ωB97M(2)": [-17.2, -12.1, -8.5], "CCSD(T)": [-16.5, -11.5, -8.0]}}}}, "simulated_growth": {"about": "Simulated every 25 °C. Growth is the metal's atoms a nm² in the last cycle, and counts from 0.15. It's unlimited, as in chemical vapour deposition, if it's over 30 or if a dose of the precursor by itself still deposits over a quarter as much after 200 to 1,900 s of it, on the shared steps, which lack any traps or routes that this cycle's add. That deposit may then still be changing, by tenfold or more. What one reactant deposits otherwise is named at about that share, and etching is a net loss of the metal. Such rates assume an endless supply of gas. Self-limited growth needn't be saturated, since the cycle may clear the residues that stop a reactant by itself. A window is where growth is self-limited, the metal's share of the deposit is within 9 at.% of the film's, the precursor doesn't go on depositing with its residues, and no foreign solid is named. One is named only if it's favoured at the end of every dose (in unlimited growth, of the precursor's), among the elements and the incomplete set of compounds, nearly all binary, that were calculated. The face also has to hold over one atom a nm² of each of its foreign elements, even if only in whole ligands, so a solid may be favoured within a window too. Of several, the one that gains most for each of its atoms is named, though another may be more stable. All four functionals put every checked deposition from a halide, a carbonyl or RuO4 too far uphill, by about half of its enthalpy's mean size, so a lack of growth, or etching, may be false even where they agree.", "doubt": "NbBr4 leaves as fast as its vapour pressure in the model allows at 50 to 75 °C in rev-vdW-DF2; 50 °C in r²SCAN+rVV10; 100 to 150 °C in optB88-vdW. That rate is an upper bound, and the pressure can be several powers of ten off, so any etching, onset or end of growth there is unsure. In rev-vdW-DF2 at 175 to 400 °C a dose converts or removes nearly all of the main solid in the one layer within reach, so with a deeper reach it might go on. Near or below the simulated amounts of Br*, Cl*, H* and Si*, DFT's layers rebuild the face or react, so their saturation is unsure, and a real face may go on reacting.", "rev-vdW-DF2": {"outcomes": {"50 to 150 °C": "no growth of NbSi2", "175 °C": "no growth of NbSi2; a dose converts or removes nearly all of the main solid within reach, so the amounts may depend on that assumed depth", "200 to 650 °C": "etching; a dose converts or removes nearly all of the main solid within reach, so the amounts may depend on that assumed depth"}, "°C": [100, 150, 200, 250, 300, 350, 400], "Nb in a cycle": [0, 0, -1.7, -5.0, -5.0, -5.0, -5.0], "Si in a cycle": [0, 0, -3.4, -10, -10, -10, -10], "Nb from the precursor alone": [0, "etches all within reach", "etches all within reach", "etches all within reach", "etches all within reach", "etches all within reach", "etches all within reach"], "at_175_°C_where_the_cycles_give_no_growth": {"left_on_each_nm2": {"Si*": 11, "Br*": 3.5, "H*": 1.7, "SiCl*": 1.6}}}, "r²SCAN+rVV10": {"outcomes": {"50 °C": "no growth of NbSi2", "75 °C": "no growth of NbSi2, with solid Nb3Br8 favoured", "100 to 125 °C": "no growth of NbSi2", "150 °C": "no growth of NbSi2; a dose converts or removes nearly all of the main solid within reach, so the amounts may depend on that assumed depth", "175 to 650 °C": "etching; a dose converts or removes nearly all of the main solid within reach, so the amounts may depend on that assumed depth"}, "°C": [100, 150, 200, 250, 300, 350, 400], "Nb in a cycle": [0, -0.013, -1.4, -5.0, -5.0, -5.0, -5.0], "Si in a cycle": [0, -0.027, -2.7, -10, -10, -10, -10], "Nb from the precursor alone": [0, -0.063, "etches all within reach", "etches all within reach", "etches all within reach", "etches all within reach", "etches all within reach"], "at_150_°C_where_the_cycles_give_no_growth": {"left_on_each_nm2": {"Cl*": 5.1, "Br*": 3.9, "H*": 3.9}}}, "optB88-vdW": {"outcomes": {"50 to 75 °C": "no growth of NbSi2", "150 °C": "no growth of NbSi2; a dose converts or removes nearly all of the main solid within reach, so the amounts may depend on that assumed depth", "175 to 650 °C": "etching; a dose converts or removes nearly all of the main solid within reach, so the amounts may depend on that assumed depth"}, "°C": [100, 150, 200, 250, 300, 350, 400], "Nb in a cycle": [0.28, 0, -2.8, -5.0, -5.0, -5.0, -5.0], "Si in a cycle": [0.56, 0, -5.5, -10, -10, -10, -10], "Nb from the precursor alone": [0, "etches all within reach", "etches all within reach", "etches all within reach", "etches all within reach", "etches all within reach", "etches all within reach"], "at_75_°C_where_the_cycles_give_no_growth": {"left_on_each_nm2": {"Cl*": 5.8, "H*": 3.9, "NbBr3*": 1.7, "NbBr*": 1.4}, "most_limiting_step": "2 H* → H2*, in the dose and purge of SiH3Cl. Its barrier on the bare face is 1.31 eV. Made ten times faster both ways, it raises the growth a few cycles later from 0.05 to 0.13, the most of 30 tried that pile up no residue. Over the last 20 of 200 more cycles the mean growth is 0.17 with that haste, and 0.05 without."}}, "RPBE": {"outcomes": {"50 to 125 °C": "no growth of NbSi2", "150 to 175 °C": "etching", "200 to 650 °C": "etching; a dose converts or removes nearly all of the main solid within reach, so the amounts may depend on that assumed depth"}, "°C": [100, 150, 200, 250, 300, 350, 400], "Nb in a cycle": [-0.025, -0.36, -3.8, -5.0, -5.0, -5.0, -5.0], "Si in a cycle": [-0.1, -0.72, -7.5, -10, -10, -10, -10], "Nb from the precursor alone": ["etches all within reach", "etches all within reach", "etches all within reach", "etches all within reach", "etches all within reach", "etches all within reach", "etches all within reach"], "at_125_°C_where_the_cycles_give_no_growth": {"left_on_each_nm2": {"Cl*": 4.2, "Br*": 4.2, "H*": 2.0, "SiCl*": 0.3}}}, "rev-vdW-DF2, if every adsorbate crowds every other": {"50 to 75 °C": "no growth of NbSi2, with solid Nb3Cl8 favoured", "100 to 125 °C": "no growth of NbSi2, with solid Nb3Br8 favoured", "150 to 175 °C": "no growth of NbSi2", "200 °C": "no growth of NbSi2; a dose converts or removes nearly all of the main solid within reach, so the amounts may depend on that assumed depth", "225 to 500 °C": "etching; a dose converts or removes nearly all of the main solid within reach, so the amounts may depend on that assumed depth", "525 to 650 °C": "no growth of NbSi2"}, "rev-vdW-DF2, if a metal atom can join or leave the film with one halogen, as at a kink": {"50 to 75 °C": "no growth of NbSi2", "100 to 150 °C": "etching", "175 to 650 °C": "etching; a dose converts or removes nearly all of the main solid within reach, so the amounts may depend on that assumed depth"}}, "one_simulated_cycle": {"about": "Cycle 3 of rev-vdW-DF2's simulation at 400 °C, on each nm². Only the largest amounts are given.", "doses": [{"dose": "NbBr5", "gases_given_off_less_taken_up": {"NbBr4(g)": 260, "NbBr5(g)": -260, "Br2(g)": 87, "SiBr2(g)": 22, "SiBr4(g)": 4.1, "Br(g)": 0.072}, "left_after_its_purge": {"Br*": 6.5}, "change_in_solids": {"NbSi2(s)": -5.0}}, {"dose": "SiH3Cl", "gases_given_off_less_taken_up": {"H2(g)": 44, "SiH3Cl(g)": -41, "SiH2Cl2(g)": 11, "SiCl2(g)": 10, "SiH4(g)": 3.2, "SiH3Br(g)": 0.95, "SiBr2(g)": 0.81}, "left_after_its_purge": {"Si*": 16, "Br*": 3.8}, "change_in_solids": {}}]}, "simulated_window_up_to_400_°C": {"rev-vdW-DF2": "none", "r²SCAN+rVV10": "none", "optB88-vdW": "100 to 125 °C", "RPBE": "none", "agreement": "The functionals disagree on whether there is one.", "rev-vdW-DF2, if every adsorbate crowds every other": "none", "rev-vdW-DF2, if a metal atom can join or leave the film with one halogen, as at a kink": "none"}}